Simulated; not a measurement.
{"series": "exchange with a surface group, as the face changes (reaction: Si₂H₆(g) + H* → Si₂H₅* + H₂(g); crystal: Ge; cover of the other sites: H; at a surface Ge atom)", "what_changes": "the face", "about": "These values are gathered from the members' own records, and the series may have further members that aren't given here. A pair of members is compared in the methods that have both. The methods disagree on it if two put it in opposite orders, each by more than any stated margin, and it's otherwise too close to tell if one is within that margin. Signs are counted likewise. A percentage is null where the mean size is within the margin. Agreement between methods doesn't show that they're right.", "quantities": [{"quantity": "the barrier from the lowest earlier minimum on the surface to the saddle, in eV", "methods_and_checks": ["Plane-wave PAW DFT on slabs in the DFT code, with no zero-point terms. A learned potential proposed the structures, r²SCAN+rVV10 converged them, and any other method is a single point on those. This sort of step hasn't been checked against measurements. Where 17 of our saddles' energies from the gas were set against experiments, mostly for small molecules on silicon and metals, r²SCAN+rVV10 was off by 0.38 eV on average (70% of their mean size), and too low in 16. On the same structures the error was 0.30 eV (55%) in rev-vdW-DF2, 0.28 eV (51%) in RPBE. RPBE has no dispersion term, so can put a state that dispersion binds, as it does a large adsorbed molecule, far too high. The methods' agreement is therefore also counted without it. A value “on a cluster” is a hybrid's on the slab, corrected to the named method on a cluster that is cut from it, and so isn't independent of that hybrid's."], "members": [{"member": "(001)-2×1", "r²SCAN+rVV10": 2.19, "CCSD(T) on a cluster": 2.41, "HSE06-D3(BJ)": 2.26, "rev-vdW-DF2": 2.09, "RPBE": 1.93, "ωB97M-V": 2.34}, {"member": "(110)", "r²SCAN+rVV10": 2.1, "CCSD(T) on a cluster": 2.27, "HSE06-D3(BJ)": 2.13, "rev-vdW-DF2": 2.02, "RPBE": 2.08, "ωB97M-V": 2.2}, {"member": "(111)", "r²SCAN+rVV10": 2.13, "CCSD(T) on a cluster": 2.3, "HSE06-D3(BJ)": 2.15, "rev-vdW-DF2": 2.03, "RPBE": 2.06, "ωB97M-V": 2.22}], "agreement": {"margin": 0.03, "all methods but CCSD(T) on a cluster and RPBE": {"on_each_member's_sign": {"agree": 3, "disagree": 0}, "on_each_pair's_order": {"agree": 2, "disagree": 0, "too_close_to_tell": 1}}, "all methods": {"on_each_member's_sign": {"agree": 3, "disagree": 0}, "on_each_pair's_order": {"agree": 0, "disagree": 2, "too_close_to_tell": 1}}, "HSE06-D3(BJ) against r²SCAN+rVV10": {"on_each_member's_sign": {"agree": 3, "disagree": 0}, "on_each_pair's_order": {"agree": 2, "disagree": 0, "too_close_to_tell": 1}, "mean_difference": 0.04, "mean_absolute_difference_as_percent_of_the_mean_size": 1.9, "mean_absolute_difference_in_changes_between_members_as_percent_of_their_mean_size": 55.6}, "rev-vdW-DF2 against r²SCAN+rVV10": {"on_each_member's_sign": {"agree": 3, "disagree": 0}, "on_each_pair's_order": {"agree": 2, "disagree": 0, "too_close_to_tell": 1}, "mean_difference": -0.0933, "mean_absolute_difference_as_percent_of_the_mean_size": 4.4, "mean_absolute_difference_in_changes_between_members_as_percent_of_their_mean_size": 22.2}, "ωB97M-V against r²SCAN+rVV10": {"on_each_member's_sign": {"agree": 3, "disagree": 0}, "on_each_pair's_order": {"agree": 2, "disagree": 0, "too_close_to_tell": 1}, "mean_difference": 0.113, "mean_absolute_difference_as_percent_of_the_mean_size": 5.3, "mean_absolute_difference_in_changes_between_members_as_percent_of_their_mean_size": 66.7}, "CCSD(T) on a cluster against r²SCAN+rVV10": {"on_each_member's_sign": {"agree": 3, "disagree": 0}, "on_each_pair's_order": {"agree": 2, "disagree": 0, "too_close_to_tell": 1}, "mean_difference": 0.187, "mean_absolute_difference_as_percent_of_the_mean_size": 8.7, "mean_absolute_difference_in_changes_between_members_as_percent_of_their_mean_size": 55.6}, "RPBE against r²SCAN+rVV10": {"on_each_member's_sign": {"agree": 3, "disagree": 0}, "on_each_pair's_order": {"agree": 0, "disagree": 2, "too_close_to_tell": 1}, "mean_difference": -0.117, "mean_absolute_difference_as_percent_of_the_mean_size": 5.5, "mean_absolute_difference_in_changes_between_members_as_percent_of_their_mean_size": 266.7}}}, {"quantity": "the largest rise on the whole way from the reactants to the products, any desorption included, in eV", "methods_and_checks": ["Plane-wave PAW DFT on slabs in the DFT code, with no zero-point terms. A learned potential proposed the structures, r²SCAN+rVV10 converged them, and any other method is a single point on those. This sort of step hasn't been checked against measurements. Where 17 of our saddles' energies from the gas were set against experiments, mostly for small molecules on silicon and metals, r²SCAN+rVV10 was off by 0.38 eV on average (70% of their mean size), and too low in 16. On the same structures the error was 0.30 eV (55%) in rev-vdW-DF2, 0.28 eV (51%) in RPBE. RPBE has no dispersion term, so can put a state that dispersion binds, as it does a large adsorbed molecule, far too high. The methods' agreement is therefore also counted without it. A value “on a cluster” is a hybrid's on the slab, corrected to the named method on a cluster that is cut from it, and so isn't independent of that hybrid's."], "members": [{"member": "(001)-2×1", "r²SCAN+rVV10": 2.19, "CCSD(T) on a cluster": 2.41, "HSE06-D3(BJ)": 2.26, "rev-vdW-DF2": 2.09, "RPBE": 2.29, "ωB97M-V": 2.34}, {"member": "(110)", "r²SCAN+rVV10": 2.1, "CCSD(T) on a cluster": 2.27, "HSE06-D3(BJ)": 2.13, "rev-vdW-DF2": 2.02, "RPBE": 2.21, "ωB97M-V": 2.2}, {"member": "(111)", "r²SCAN+rVV10": 2.13, "CCSD(T) on a cluster": 2.3, "HSE06-D3(BJ)": 2.15, "rev-vdW-DF2": 2.03, "RPBE": 2.23, "ωB97M-V": 2.22}], "agreement": {"margin": 0.03, "all methods but CCSD(T) on a cluster and RPBE": {"on_each_member's_sign": {"agree": 3, "disagree": 0}, "on_each_pair's_order": {"agree": 2, "disagree": 0, "too_close_to_tell": 1}}, "all methods": {"on_each_member's_sign": {"agree": 3, "disagree": 0}, "on_each_pair's_order": {"agree": 2, "disagree": 0, "too_close_to_tell": 1}}, "HSE06-D3(BJ) against r²SCAN+rVV10": {"on_each_member's_sign": {"agree": 3, "disagree": 0}, "on_each_pair's_order": {"agree": 2, "disagree": 0, "too_close_to_tell": 1}, "mean_difference": 0.04, "mean_absolute_difference_as_percent_of_the_mean_size": 1.9, "mean_absolute_difference_in_changes_between_members_as_percent_of_their_mean_size": 55.6}, "rev-vdW-DF2 against r²SCAN+rVV10": {"on_each_member's_sign": {"agree": 3, "disagree": 0}, "on_each_pair's_order": {"agree": 2, "disagree": 0, "too_close_to_tell": 1}, "mean_difference": -0.0933, "mean_absolute_difference_as_percent_of_the_mean_size": 4.4, "mean_absolute_difference_in_changes_between_members_as_percent_of_their_mean_size": 22.2}, "ωB97M-V against r²SCAN+rVV10": {"on_each_member's_sign": {"agree": 3, "disagree": 0}, "on_each_pair's_order": {"agree": 2, "disagree": 0, "too_close_to_tell": 1}, "mean_difference": 0.113, "mean_absolute_difference_as_percent_of_the_mean_size": 5.3, "mean_absolute_difference_in_changes_between_members_as_percent_of_their_mean_size": 66.7}, "CCSD(T) on a cluster against r²SCAN+rVV10": {"on_each_member's_sign": {"agree": 3, "disagree": 0}, "on_each_pair's_order": {"agree": 2, "disagree": 0, "too_close_to_tell": 1}, "mean_difference": 0.187, "mean_absolute_difference_as_percent_of_the_mean_size": 8.7, "mean_absolute_difference_in_changes_between_members_as_percent_of_their_mean_size": 55.6}, "RPBE against r²SCAN+rVV10": {"on_each_member's_sign": {"agree": 3, "disagree": 0}, "on_each_pair's_order": {"agree": 2, "disagree": 0, "too_close_to_tell": 1}, "mean_difference": 0.103, "mean_absolute_difference_as_percent_of_the_mean_size": 4.8, "mean_absolute_difference_in_changes_between_members_as_percent_of_their_mean_size": 11.1}}}, {"quantity": "the saddle's energy from the gas, in eV", "methods_and_checks": ["Plane-wave PAW DFT on slabs in the DFT code, with no zero-point terms. A learned potential proposed the structures, r²SCAN+rVV10 converged them, and any other method is a single point on those. This sort of step hasn't been checked against measurements. Where 17 of our saddles' energies from the gas were set against experiments, mostly for small molecules on silicon and metals, r²SCAN+rVV10 was off by 0.38 eV on average (70% of their mean size), and too low in 16. On the same structures the error was 0.30 eV (55%) in rev-vdW-DF2, 0.28 eV (51%) in RPBE. RPBE has no dispersion term, so can put a state that dispersion binds, as it does a large adsorbed molecule, far too high. The methods' agreement is therefore also counted without it. A value “on a cluster” is a hybrid's on the slab, corrected to the named method on a cluster that is cut from it, and so isn't independent of that hybrid's."], "members": [{"member": "(001)-2×1", "r²SCAN+rVV10": 1.82, "CCSD(T) on a cluster": 1.91, "HSE06-D3(BJ)": 1.7, "rev-vdW-DF2": 1.74, "RPBE": 2.29, "ωB97M-V": 1.84}, {"member": "(110)", "r²SCAN+rVV10": 1.88, "CCSD(T) on a cluster": 2.0, "HSE06-D3(BJ)": 1.78, "rev-vdW-DF2": 1.78, "RPBE": 2.21, "ωB97M-V": 1.91}, {"member": "(111)", "r²SCAN+rVV10": 1.93, "CCSD(T) on a cluster": 2.03, "HSE06-D3(BJ)": 1.8, "rev-vdW-DF2": 1.82, "RPBE": 2.23, "ωB97M-V": 1.95}], "agreement": {"margin": 0.03, "all methods but CCSD(T) on a cluster and RPBE": {"on_each_member's_sign": {"agree": 3, "disagree": 0}, "on_each_pair's_order": {"agree": 2, "disagree": 0, "too_close_to_tell": 1}}, "all methods": {"on_each_member's_sign": {"agree": 3, "disagree": 0}, "on_each_pair's_order": {"agree": 0, "disagree": 2, "too_close_to_tell": 1}}, "HSE06-D3(BJ) against r²SCAN+rVV10": {"on_each_member's_sign": {"agree": 3, "disagree": 0}, "on_each_pair's_order": {"agree": 2, "disagree": 0, "too_close_to_tell": 1}, "mean_difference": -0.117, "mean_absolute_difference_as_percent_of_the_mean_size": 6.2, "mean_absolute_difference_in_changes_between_members_as_percent_of_their_mean_size": 27.3}, "rev-vdW-DF2 against r²SCAN+rVV10": {"on_each_member's_sign": {"agree": 3, "disagree": 0}, "on_each_pair's_order": {"agree": 3, "disagree": 0}, "mean_difference": -0.0967, "mean_absolute_difference_as_percent_of_the_mean_size": 5.2, "mean_absolute_difference_in_changes_between_members_as_percent_of_their_mean_size": 27.3}, "ωB97M-V against r²SCAN+rVV10": {"on_each_member's_sign": {"agree": 3, "disagree": 0}, "on_each_pair's_order": {"agree": 3, "disagree": 0}, "mean_difference": 0.0233, "mean_absolute_difference_as_percent_of_the_mean_size": 1.2, "mean_absolute_difference_in_changes_between_members_as_percent_of_their_mean_size": 9.1}, "CCSD(T) on a cluster against r²SCAN+rVV10": {"on_each_member's_sign": {"agree": 3, "disagree": 0}, "on_each_pair's_order": {"agree": 2, "disagree": 0, "too_close_to_tell": 1}, "mean_difference": 0.103, "mean_absolute_difference_as_percent_of_the_mean_size": 5.5, "mean_absolute_difference_in_changes_between_members_as_percent_of_their_mean_size": 27.3}, "RPBE against r²SCAN+rVV10": {"on_each_member's_sign": {"agree": 3, "disagree": 0}, "on_each_pair's_order": {"agree": 0, "disagree": 2, "too_close_to_tell": 1}, "mean_difference": 0.367, "mean_absolute_difference_as_percent_of_the_mean_size": 19.5, "mean_absolute_difference_in_changes_between_members_as_percent_of_their_mean_size": 154.5}}}, {"quantity": "the adsorption energy, in eV", "methods_and_checks": ["Plane-wave PAW DFT on slabs in the DFT code, with no zero-point terms. A learned potential proposed the structures, r²SCAN+rVV10 converged them, and any other method is a single point on those. This sort of step hasn't been checked against measurements. Where 17 of our saddles' energies from the gas were set against experiments, mostly for small molecules on silicon and metals, r²SCAN+rVV10 was off by 0.38 eV on average (70% of their mean size), and too low in 16. On the same structures the error was 0.30 eV (55%) in rev-vdW-DF2, 0.28 eV (51%) in RPBE. RPBE has no dispersion term, so can put a state that dispersion binds, as it does a large adsorbed molecule, far too high. The methods' agreement is therefore also counted without it. A value “on a cluster” is a hybrid's on the slab, corrected to the named method on a cluster that is cut from it, and so isn't independent of that hybrid's."], "members": [{"member": "(001)-2×1", "r²SCAN+rVV10": -0.37, "CCSD(T) on a cluster": -0.49, "HSE06-D3(BJ)": -0.56, "rev-vdW-DF2": -0.34, "RPBE": 0.36, "ωB97M-V": -0.51}, {"member": "(110)", "r²SCAN+rVV10": -0.22, "CCSD(T) on a cluster": -0.28, "HSE06-D3(BJ)": -0.34, "rev-vdW-DF2": -0.23, "RPBE": 0.13, "ωB97M-V": -0.29}, {"member": "(111)", "r²SCAN+rVV10": -0.2, "CCSD(T) on a cluster": -0.27, "HSE06-D3(BJ)": -0.34, "rev-vdW-DF2": -0.21, "RPBE": 0.17, "ωB97M-V": -0.27}], "agreement": {"margin": 0.03, "all methods but CCSD(T) on a cluster and RPBE": {"on_each_member's_sign": {"agree": 3, "disagree": 0}, "on_each_pair's_order": {"agree": 2, "disagree": 0, "too_close_to_tell": 1}}, "all methods": {"on_each_member's_sign": {"agree": 0, "disagree": 3}, "on_each_pair's_order": {"agree": 0, "disagree": 2, "too_close_to_tell": 1}}, "HSE06-D3(BJ) against r²SCAN+rVV10": {"on_each_member's_sign": {"agree": 3, "disagree": 0}, "on_each_pair's_order": {"agree": 2, "disagree": 0, "too_close_to_tell": 1}, "mean_difference": -0.15, "mean_absolute_difference_as_percent_of_the_mean_size": 57.0, "mean_absolute_difference_in_changes_between_members_as_percent_of_their_mean_size": 41.2}, "rev-vdW-DF2 against r²SCAN+rVV10": {"on_each_member's_sign": {"agree": 3, "disagree": 0}, "on_each_pair's_order": {"agree": 2, "disagree": 0, "too_close_to_tell": 1}, "mean_difference": 0.00333, "mean_absolute_difference_as_percent_of_the_mean_size": 6.3, "mean_absolute_difference_in_changes_between_members_as_percent_of_their_mean_size": 23.5}, "ωB97M-V against r²SCAN+rVV10": {"on_each_member's_sign": {"agree": 3, "disagree": 0}, "on_each_pair's_order": {"agree": 2, "disagree": 0, "too_close_to_tell": 1}, "mean_difference": -0.0933, "mean_absolute_difference_as_percent_of_the_mean_size": 35.4, "mean_absolute_difference_in_changes_between_members_as_percent_of_their_mean_size": 41.2}, "CCSD(T) on a cluster against r²SCAN+rVV10": {"on_each_member's_sign": {"agree": 3, "disagree": 0}, "on_each_pair's_order": {"agree": 2, "disagree": 0, "too_close_to_tell": 1}, "mean_difference": -0.0833, "mean_absolute_difference_as_percent_of_the_mean_size": 31.6, "mean_absolute_difference_in_changes_between_members_as_percent_of_their_mean_size": 35.3}, "RPBE against r²SCAN+rVV10": {"on_each_member's_sign": {"agree": 0, "disagree": 3}, "on_each_pair's_order": {"agree": 0, "disagree": 2, "too_close_to_tell": 1}, "mean_difference": 0.483, "mean_absolute_difference_as_percent_of_the_mean_size": 183.5, "mean_absolute_difference_in_changes_between_members_as_percent_of_their_mean_size": 223.5}}}, {"quantity": "the reaction energy, in eV", "methods_and_checks": ["Plane-wave PAW DFT on slabs in the DFT code, with no zero-point terms. A learned potential proposed the structures, r²SCAN+rVV10 converged them, and any other method is a single point on those. This sort of step hasn't been checked against measurements. Where 17 of our saddles' energies from the gas were set against experiments, mostly for small molecules on silicon and metals, r²SCAN+rVV10 was off by 0.38 eV on average (70% of their mean size), and too low in 16. On the same structures the error was 0.30 eV (55%) in rev-vdW-DF2, 0.28 eV (51%) in RPBE. RPBE has no dispersion term, so can put a state that dispersion binds, as it does a large adsorbed molecule, far too high. The methods' agreement is therefore also counted without it. A value “on a cluster” is a hybrid's on the slab, corrected to the named method on a cluster that is cut from it, and so isn't independent of that hybrid's."], "members": [{"member": "(001)-2×1", "r²SCAN+rVV10": -0.46, "CCSD(T) on a cluster": -0.5, "HSE06-D3(BJ)": -0.63, "rev-vdW-DF2": -0.49, "RPBE": 0.02, "ωB97M-V": -0.44}, {"member": "(110)", "r²SCAN+rVV10": -0.38, "CCSD(T) on a cluster": -0.41, "HSE06-D3(BJ)": -0.54, "rev-vdW-DF2": -0.41, "RPBE": 0.06, "ωB97M-V": -0.36}, {"member": "(111)", "r²SCAN+rVV10": -0.42, "CCSD(T) on a cluster": -0.46, "HSE06-D3(BJ)": -0.6, "rev-vdW-DF2": -0.47, "RPBE": -0.03, "ωB97M-V": -0.41}], "agreement": {"margin": 0.03, "all methods but CCSD(T) on a cluster and RPBE": {"on_each_member's_sign": {"agree": 3, "disagree": 0}, "on_each_pair's_order": {"agree": 2, "disagree": 0, "too_close_to_tell": 1}}, "all methods": {"on_each_member's_sign": {"agree": 0, "disagree": 1, "too_close_to_tell": 2}, "on_each_pair's_order": {"agree": 2, "disagree": 1}}, "HSE06-D3(BJ) against r²SCAN+rVV10": {"on_each_member's_sign": {"agree": 3, "disagree": 0}, "on_each_pair's_order": {"agree": 2, "disagree": 0, "too_close_to_tell": 1}, "mean_difference": -0.17, "mean_absolute_difference_as_percent_of_the_mean_size": 40.5, "mean_absolute_difference_in_changes_between_members_as_percent_of_their_mean_size": 25.0}, "rev-vdW-DF2 against r²SCAN+rVV10": {"on_each_member's_sign": {"agree": 3, "disagree": 0}, "on_each_pair's_order": {"agree": 2, "disagree": 0, "too_close_to_tell": 1}, "mean_difference": -0.0367, "mean_absolute_difference_as_percent_of_the_mean_size": 8.7, "mean_absolute_difference_in_changes_between_members_as_percent_of_their_mean_size": 25.0}, "ωB97M-V against r²SCAN+rVV10": {"on_each_member's_sign": {"agree": 3, "disagree": 0}, "on_each_pair's_order": {"agree": 2, "disagree": 0, "too_close_to_tell": 1}, "mean_difference": 0.0167, "mean_absolute_difference_as_percent_of_the_mean_size": 4.0, "mean_absolute_difference_in_changes_between_members_as_percent_of_their_mean_size": 12.5}, "CCSD(T) on a cluster against r²SCAN+rVV10": {"on_each_member's_sign": {"agree": 3, "disagree": 0}, "on_each_pair's_order": {"agree": 3, "disagree": 0}, "mean_difference": -0.0367, "mean_absolute_difference_as_percent_of_the_mean_size": 8.7, "mean_absolute_difference_in_changes_between_members_as_percent_of_their_mean_size": 12.5}, "RPBE against r²SCAN+rVV10": {"on_each_member's_sign": {"agree": 0, "disagree": 1, "too_close_to_tell": 2}, "on_each_pair's_order": {"agree": 2, "disagree": 1}, "mean_difference": 0.437, "mean_absolute_difference_as_percent_of_the_mean_size": 104.0, "mean_absolute_difference_in_changes_between_members_as_percent_of_their_mean_size": 112.5}}}]}